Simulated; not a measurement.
{"formula": "Ru6Al5As", "space_group": "Immm", "property": "Bader charges", "method": {"name": "r²SCAN, with Bader's analysis of the density", "program": "our DFT code", "known_error": "In our tests on over 100 crystals, our DFT code's and VASP's mean charges of an element differed by 0.01 e in the median, and by about 0.3 e at most, in perchlorates, where our DFT code's match a calculation with all the electrons."}, "notes": ["Sites are numbered by element in the order of the structure's list, and are given only where an element's atoms differ by 0.05 e or more.", "A Bader charge is not an oxidation state: in a salt it's usually smaller, and in an alloy it also counts how the atoms share the space.", "Our own script averages the atoms' charges, and gives any maximum of the density on a bond between two like atoms of a non-metal or metalloid to those atoms.", "Electrons between the atoms, as in an electride, count as an atom's unless the density has a maximum there."], "values": {"mean_charges_e": {"Ru": -1.72, "Al": 2.08, "As": -0.06}, "charges_of_unlike_sites_e": {"Ru1": -1.41, "Ru2": -1.88}, "mean_basin_volumes_Å3": {"Ru": 20.2, "Al": 4.9, "As": 13.3}}, "structure": {"cell": {"a": 4.215, "b": 5.972, "c": 12.65}, "sites": [["Ru", "4g", 0, 0.26, 0], ["Ru", "8l", 0, 0.2453, 0.3371], ["Al", "2b", 0, 0.5, 0.5], ["Al", "4i", 0, 0, 0.1655], ["Al", "4j", 0.5, 0, 0.3243], ["As", "2c", 0.5, 0.5, 0]], "relaxed_in": "r²SCAN", "starting_structure": "a calculated one from the Alexandria database"}, "ground_state": {"method": "r²SCAN", "program": "our DFT code", "energy_above_hull_meV_per_atom": 0, "magnetic_order": "none"}, "run_times": {"this_property": ["Our DFT code, r²SCAN single point with Bader charges (12 atoms, 540 k-points): 35 s on 4 vCPUs (AMD EPYC)."]}}